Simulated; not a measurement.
{"formula": "BaRh4Ge6", "space_group": "I-42m", "property": "plasma frequency and Fermi velocity", "method": {"name": "r²SCAN", "program": "The DFT code and BoltzTraP2 26.3.1", "known_error": "In our tests on 28 metals, its plasma frequencies missed the measured ones by 13% in the median and were mostly too high, most of all in the magnets Fe and FeSn, at 1.7 and 2.6 times the measured."}, "notes": ["BoltzTraP2 interpolated the bands from 244 irreducible k-points. The sums over the Fermi surface are at 300 K, without spin–orbit coupling. The plasma frequency is Drude's, unscreened. All electrons are taken to have one mean free path λ, which isn't calculated. Correlations that make electrons heavier are left out."], "values": {"plasma_frequency_eV": 2.63, "rms_fermi_velocity_1e5_m_per_s": 4.36, "resistivity_times_mean_free_path_1e-16_ohm_m2": 35.6, "lowest_plasma_frequency_eV": 1.13, "highest_plasma_frequency_eV": 3.12, "resistivity_times_mean_free_path_along_best_axis_1e-16_ohm_m2": 25.9, "resistivity_times_mean_free_path_along_worst_axis_1e-16_ohm_m2": 142}, "structure": {"cell": {"a": 6.717, "c": 8.968}, "sites": [["Ba", "2a", 0, 0, 0], ["Rh", "8i", 0.1711, 0.1711, 0.4074], ["Ge", "4c", 0, 0.5, 0], ["Ge", "8i", 0.1791, 0.1791, 0.6901]], "relaxed_in": "r²SCAN", "starting_structure": "a calculated one from the Open Quantum Materials Database"}, "ground_state": {"method": "r²SCAN", "program": "dft", "energy_above_hull_meV_per_atom": 76, "magnetic_order": "none"}, "notes_on_the_results": {"notes": ["The plasma frequency is 3.12 eV in the ab plane and 1.13 along c, with a root mean square of 2.63. On their own k-mesh, these sums have 0.26 states per eV and atom at the Fermi level.", "The resistivity times λ is 25.9 × 10⁻¹⁶ Ω m² in the ab plane and 142 along c, with a harmonic mean of 35.6."]}, "run_times": {"this_property": ["r²SCAN single point with band energies (11 atoms, 6×6×6 k-mesh, bands at 40 k-points): 32 s on 4 vCPUs (Intel Xeon).", "r²SCAN single point with band energies, 4 runs (11 atoms, 6×6×6 k-mesh): from 10 s (bands at 102 k-points) to 37 s (bands at 320 k-points) on 16 vCPUs, summing to 92 s.", "BoltzTraP2, band interpolation and Boltzmann transport, 3 runs (11 atoms): from 2 s (3 bands, 40 irreducible k-points) to 4 s (4 bands, 244 irreducible k-points) on 4 vCPUs (AMD EPYC), summing to 9 s.", "Together these used 27 vCPU-minutes."]}}